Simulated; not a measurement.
{"fragment": "SiH3", "formula": "SiH3", "covered_by": "I*, 8 in the cell, or 5.9 a nm²", "face": "C54-TiSi₂(111)", "about": "Part of a network of reactions for the thermal atomic layer deposition of TiSi2 on itself. The slab was cut from the crystal at rev-vdW-DF2's lattice (a = 4.805, b = 8.267, c = 8.541 Å), and is 6.9 Å thick, with its lowest 42% of atoms held and Si outermost. In rev-vdW-DF2 it had the lowest surface energy of 26 endings of 9 low-index faces that aren't polar, each in its smallest cell, at chemical potentials midway between those of the film's equilibria with its two neighbouring solids. In rev-vdW-DF2's tests of this slab with Cl, CO and an adatom, a finer k-mesh than the energies' moved an energy of adsorption by up to 0.01 eV (1.1%), a wider cell (where the site was the same) by 0.006 eV (0.5%), and more held layers by 0.04 eV (3.5%), where the percentages are of those energies' mean size. The film is taken to be this form of the crystal, though it may grow in another, or be amorphous.", "method": "Plane-wave PAW DFT in our DFT code. rev-vdW-DF2 made the structures and vibrations, from starts that learned potentials proposed, and r²SCAN+rVV10, optB88-vdW and RPBE are single points on those structures. optB88-vdW is close kin to rev-vdW-DF2, so their agreement shows little. RPBE has no dispersion, so it binds large fragments too weakly, to the slab and to each other. A star marks what is adsorbed. Energies are electronic, with no zero-point energy unless they say so. PET-MAD ran with D3 dispersion. The slab is Ti24Si48, with its lowest 30 atoms held, in a cell of 1.36 nm² by 22.5 Å, with a dipole correction. Its k-mesh is 2×2 shifted for structures and 3×3 for energies, which are extrapolated from a Gaussian smearing of 0.2 eV. Each energy had a search for lower electronic states. rev-vdW-DF2's also tested for a magnet, and the other methods have spin only where it found one. In a bond or a structure the slab's atoms are marked (s) and the layer's (l), and z is from the slab's highest atom under the layer alone. Atoms count as bonded within 1.22 times the sum of their covalent radii plus 0.1 Å, and hollows of different stacking aren't told apart. Wavenumbers are with the slab held still, so by the reduced mass the stretch of a bond to one of its atoms is too low, by up to about half where that atom is much the lighter. The layer is held still too, so the stretch of a heavy atom's bond to one of its light atoms can be several times too low. The layer's copies are spectators, and whatever the equation names is added to them. Every structure has that same count, which stay whole on the slab but are arranged anew, and its energy is taken against the layer alone, as its own search arranged it, which needn't be the lowest way. What is added can squeeze the spectators into the rest of a small cell, which can cost more than on a wide face at this coverage. Only a metal atom that is added, bare or in a complex, may bond to spectators, and not if one of its ligands is their like. Any other bond to one counts as another species, and so as another step. Whether such a layer would form, or last at a process's temperature, isn't tested here.", "the_layer_alone_in_rev-vdW-DF2": {"copies_by_their_bonds": {"I to 1 Si and 1 Ti": 6, "I to 1 Si": 2}}, "known_errors": ["Against 9 binding energies of H, O and small molecules on Ru, Rh and Ir, derived from measurements, the mean absolute error was 0.33 eV (29% of the mean size) in rev-vdW-DF2, 0.49 (43%) in r²SCAN+rVV10, 0.33 (29%) in optB88-vdW and 0.29 (25%) in RPBE. In rev-vdW-DF2, all of them were too strong. RPBE's error is mostly that of NH₃ and two alkanes, which it binds too weakly or not at all. In rev-vdW-DF2, 7 differences between them of over 0.2 eV (0.61 on average) were 25% off, and 100% had the right sign. So rev-vdW-DF2 missed our pass mark (0.2 eV and 25%, with differences under 50% off and 85% right in sign). Trends between faces are barely tested. No measured case had a halogen, a precursor or a large ligand, or was on Mo or a compound.", "That check is of clean faces. Among spectators only two values were checked, water's binding among O on Ru and CO's barrier to burning among O on Rh (with 0.44 of a layer, against the measured 0.5), and the mean absolute error was 0.18 eV (20% of the mean size) in rev-vdW-DF2, 0.33 (37%) in r²SCAN+rVV10, 0.18 (21%) in optB88-vdW and 0.27 (30%) in RPBE. These are too few for a pass.", "A lower arrangement may exist. A fragment that is no step's reactant has seldom had such a start.", "Of 161 random states and tops on covered faces, a search twice as long from another seed found one lower by over 0.1 eV for 29 (18%), by 1.12 eV at most, and only a higher one for 25. It found one for 1 of the 2 that had none.", "In 14 random cases with no spin in the narrower cells, VASP's r²SCAN+rVV10 gave the saddles' heights over their two ends within 0.008 eV of this program's on average (1.0% of their mean size), and 0.04 eV at worst."], "search": "The learned potential PET-MAD relaxed 124 starts, and then 64 changes to the lowest. Some were set aside, as a spectator rose out of contact with the slab (17 starts); it bonded to a spectator (8 starts). Another learned potential relaxed the lowest again. DFT relaxed 5 of the proposed structures.", "reaction": "SiH4(g) → SiH3* + 0.5 H2(g)", "its_energy_eV": {"covered": {"rev-vdW-DF2": -0.4, "r²SCAN+rVV10": -0.34, "optB88-vdW": -0.25, "RPBE": 0.4, "range": "0.80 eV, 230% of their mean size (0.15 eV without RPBE)", "signs": "differ, but only by RPBE's"}, "clean": {"rev-vdW-DF2": -0.4, "r²SCAN+rVV10": -0.43, "optB88-vdW": -0.35, "RPBE": 0.02}}, "rise_from_the_clean_face_eV": {"rev-vdW-DF2": 0.0, "r²SCAN+rVV10": 0.09, "optB88-vdW": 0.09, "RPBE": 0.38, "range": "0.38 eV, 271% of their mean size (0.09 eV without RPBE)", "signs": "too near zero to tell"}, "in_rev-vdW-DF2": {"bonded": "Si to 1 Si and 2 Ti; H to 1 Ti (×2)", "bonded_on_the_clean_face": "Si to 1 Si and 1 Ti; H to 1 Ti", "bonds_to_the_slab_Å": {"Si1–Si(s)": [2.4], "Si1–Ti(s)": [2.58, 2.69], "H2–Ti(s)": [1.82], "H4–Ti(s)": [1.81]}, "own_bonds_Å": {"Si1–H2": 1.62, "Si1–H3": 1.5, "Si1–H4": 1.69}, "bader_charge_e": -0.41, "bader_charges_e": {"Si1": 1.37, "H2": -0.63, "H3": -0.6, "H4": -0.55}, "work_function_eV": {"the_layer_alone": 4.99, "with_it": 5.01}, "wavenumbers_cm-1": "188 235 255 427 506 623 667 1084 1300 1486 1531 2096", "to_the_nearest_spectators_Å": ["H4–I(l) 3.33", "H2–I(l) 3.35", "Si1–I(l) 3.71"], "structure_Å": "Si1 0.00 0.00 0.17; H2 1.55 -0.14 -0.27; H3 0.39 -0.25 1.60; H4 -1.29 -1.08 0.35; Ti(s) 1.45 -0.38 -2.07; Ti(s) -1.61 -1.24 -1.42; Si(s) -0.84 2.24 0.15; I(l) -3.79 -1.82 2.42; I(l) 3.91 -1.66 1.57; I(l) 2.68 2.30 1.28"}, "notes_on_the_results": {"doubts": ["SiH3*, with the layer, moves an atom of the slab by about 1.38 Å, so it doesn't simply lie on the face as that was cut."]}, "run_times": ["a search for a fragment's layers with the learned potential PET-MAD (90 atoms): 1,979 s on 16 vCPUs (AMD EPYC).", "anneals by molecular dynamics, and relaxations with a learned potential, and not DFT (80 atoms): 102 s on one shared H100.", "relaxations with a learned potential, and not DFT, 2 runs (80 to 84 atoms): 1 s each on one shared H100.", "rev-vdW-DF2 relaxation of a slab in our DFT code, 10 runs (80 to 84 atoms): 59 to 222 s each on 16 vCPUs (AMD EPYC, Intel Xeon).", "rev-vdW-DF2 single point on a slab in our DFT code, with a search for lower electronic states, 3 runs (80 to 84 atoms): 39 to 300 s each on 16 vCPUs (AMD EPYC, Intel Xeon).", "a search for a fragment's poses with the learned potential PET-MAD (76 atoms): 189 s on 16 vCPUs (AMD EPYC).", "a search for a fragment's poses among spectators with the learned potential PET-MAD (84 atoms): 469 s on 16 vCPUs (AMD EPYC).", "r²SCAN+rVV10 single point on a slab in our DFT code, with a search for lower electronic states, 2 runs (80 to 84 atoms): 151 to 153 s each on 16 vCPUs (AMD EPYC).", "optB88-vdW single point on a slab in our DFT code, with a search for lower electronic states, 2 runs (80 to 84 atoms): 51 to 76 s each on 16 vCPUs (AMD EPYC, Intel Xeon).", "RPBE single point on a slab in our DFT code, with a search for lower electronic states, 2 runs (80 to 84 atoms): 32 to 46 s each on 16 vCPUs (AMD EPYC).", "rev-vdW-DF2 force constants of an adsorbate by finite differences in our DFT code (84 atoms): 226 s on 16 vCPUs (AMD EPYC)."]}